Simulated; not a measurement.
{"formula": "V3Ni20B6", "space_group": "Fm-3m", "property": "a calculation that gave no result", "of": {"calculation": "magnetocrystalline anisotropy", "settings": {"functional": "r2SCAN", "self-consistent": false}}, "method": {"name": "magnetocrystalline anisotropy, for the crystal as relaxed in r²SCAN", "program": "dft"}, "caution": "The crystal's structure or ground state is in some doubt; see the notes after the results.", "structure": {"cell": {"a": 10.363}, "sites": [["V", "4a", 0, 0, 0], ["V", "8c", 0.25, 0.25, 0.25], ["Ni", "32f", 0.3814, 0.3814, 0.3814], ["Ni", "48h", 0, 0.1701, 0.1701], ["B", "24e", 0.2689, 0, 0]], "relaxed_in": "r²SCAN", "starting_structure": "a calculated one from the Materials Project"}, "ground_state": {"method": "r²SCAN", "program": "dft", "energy_above_hull_meV_per_atom": 0, "magnetic_order": "ferromagnetic", "kind_of_order_is_decided_in_this_method": false}, "notes_on_the_results": {"notes": ["It gave no orbital moments. Spin–orbit coupling is added to the collinear state by second variation. In r²SCAN the spin moments within atomic spheres are V1 0.20, V2 0.24, Ni1 0.03 μB. The net spin moment gives μ₀M = 0.05 T. The crystal and its order are cubic, so to second order in the coupling no direction is favoured. The fourth-order constant that is left isn't calculated. In a metal it is usually some hundredths of a MJ/m³, but can be much more where an atom has a large orbital moment. Orbital moments within atomic spheres are all under 0.002 μB. The finest k-mesh has 125 points, with 155 empty bands and a smearing of 0.1 eV.", "The remaining notes are on the crystal's structure and ground state.", "The magnetic order is undecided, since the lowest states are too close to rank with confidence. DFT often gives a metal weak moments that the real one lacks, so this one's may not be real."]}, "run_times": {"this_calculation": ["r²SCAN single point with force-theorem magnetic anisotropy (29 atoms, 5×5×5 k-mesh, spin-polarised): 88 s on 16 vCPUs (AMD EPYC)."]}}